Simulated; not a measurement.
{"formula": "C11H10Cl2CuIN2S2", "space_group": "P-1", "property": "effective masses", "method": {"name": "r²SCAN+rVV10 without spin–orbit coupling or phonons, as the bare bands' conductivity masses, averaged over each edge's carriers at 300 K", "program": "The DFT code and BoltzTraP2 26.3.1"}, "notes": ["A carrier's mass is the harmonic mean over directions.", "The distance to the next band is the least at one k-point, among the states within 0.1 eV of the edge.", "A density-of-states mass gives the effective density of states at 300 K, and can lie under the conductivity mass where a band isn't parabolic.", "Spin–orbit coupling on its heavy atoms can change the masses markedly.", "Values are capped at 50 mₑ. A heavier mass is only rough, and the interpolation's noise can make it far too light.", "Coordinates of k are in the reciprocal axes of the conventional cell.", "The remaining notes are on the crystal's structure and ground state.", "r²SCAN binds monovalent Cu in halides too weakly against divalent Cu and the metal, by 0.3 to 0.5 eV for each Cu atom in our tests against measurement. So it makes the real CuCl, CuBr and CuI unstable, and halides with less Cu too stable.", "r²SCAN+rVV10 puts Cu's and Ag's filled d levels too high, so such a compound's gap is typically 0.6 to 1.1 eV too narrow, and can close."], "caution": "Some of these results are doubtful; see the notes after them.", "structure": {"cell": {"a": 8.244, "b": 10.109, "c": 10.441, "alpha": 112.62, "beta": 99.93, "gamma": 89.93}, "sites": [["N", "2i", 0.1934, 0.2211, 0.4446], ["N", "2i", 0.2495, 0.1976, 0.7404], ["H", "2i", 0.0419, 0.9686, 0.8096], ["H", "2i", 0.0539, 0.2823, 0.8367], ["H", "2i", 0.0705, 0.3953, 0.5522], ["H", "2i", 0.1423, 0.8089, 0.7236], ["H", "2i", 0.2033, 0.5656, 0.475], ["H", "2i", 0.2242, 0.4072, 0.075], ["H", "2i", 0.331, 0.0627, 0.3316], ["H", "2i", 0.3488, 0.7564, 0.1067], ["H", "2i", 0.4747, 0.2163, 0.2447], ["H", "2i", 0.4623, 0.126, 0.6642], ["Cu", "2i", 0.1101, 0.1064, 0.5448], ["C", "2i", 0.1202, 0.8868, 0.8238], ["C", "2i", 0.1598, 0.3599, 0.4827], ["C", "2i", 0.1869, 0.2761, 0.8543], ["C", "2i", 0.2336, 0.4543, 0.4399], ["C", "2i", 0.2822, 0.3453, 0.9871], ["C", "2i", 0.3056, 0.1749, 0.3609], ["C", "2i", 0.3498, 0.4044, 0.3524], ["C", "2i", 0.386, 0.2614, 0.3125], ["C", "2i", 0.4139, 0.1889, 0.758], ["C", "2i", 0.4521, 0.3345, 0.0048], ["C", "2i", 0.4805, 0.745, 0.1134], ["S", "2i", 0.4112, 0.5848, 0.8312], ["S", "2i", 0.4403, 0.5308, 0.3016], ["I", "2i", 0.1986, 0.8442, 0.4374], ["Cl", "2i", 0.0189, 0.7961, 0.9073], ["Cl", "2i", 0.3124, 0.9722, 0.9286]], "relaxed_in": "r²SCAN+rVV10", "starting_structure": "a measured one from the Crystallography Open Database"}, "values": {"electron_mass_mₑ": 39, "electron_masses_by_direction_mₑ": {"at 15° from the normal to the ab plane": 22, "at 11° from [110]": 45, "at 15° from [1−10]": "over 50"}, "electron_density_of_states_mass_mₑ": 15, "effective_density_of_conduction_states_at_300_K_per_cm3": 1.5e+21, "conduction_bottom_at": "zone-boundary point k = (0.5, −0.5, 0)", "distance_to_the_next_conduction_band_eV": 0.0, "hole_mass_mₑ": "over 50", "hole_masses_by_direction_mₑ": {"at 17° from [110]": "over 50", "at 18° from [1−10]": "over 50", "at 15° from c": "over 50"}, "hole_density_of_states_mass_mₑ": 17, "effective_density_of_valence_states_at_300_K_per_cm3": 1.7e+21, "valence_top_at": "zone-boundary point k = (0, 0.5, 0)", "distance_to_the_next_valence_band_eV": 0.07}, "ground_state": {"method": "r²SCAN+rVV10", "program": "dft", "energy_above_hull_meV_per_atom": 289, "magnetic_order": "none"}, "notes_on_the_results": {"notes": ["Electrons, whose edge lies at the zone-boundary point k = (0.5, −0.5, 0): 22.2 mₑ at 15° from the normal to the ab plane, 45.3 at 11° from [110] and 93 at 15° from [1−10], with a harmonic mean of 38.5. Their density-of-states mass, with all bands and valleys, is 15.2 mₑ. At the edge's own wavevector, the next band lies 0.05 eV higher. Among the states within 0.1 eV of the edge, that vertical distance falls to zero.", "Holes, whose edge lies at the zone-boundary point k = (0, 0.5, 0): 98 mₑ at 17° from [110], 170 at 18° from [1−10] and 570 at 15° from c, with a harmonic mean of 170. Their density-of-states mass, with all bands and valleys, is 16.9 mₑ. At the edge's own wavevector, the next band lies 0.12 eV lower. Among the states within 0.1 eV of the edge, that vertical distance falls to about 0.07 eV.", "HSE06 puts the conduction bottom at Γ, so the electrons' masses may differ from these.", "HSE06 puts the valence top at Γ, so the holes' masses may differ from these.", "The gap of these bands, 1.67 eV, is well under HSE06's with spin–orbit coupling, 2.81, so their edges may be other states than the real ones, or have other shapes.", "The remaining notes are on the crystal's structure and ground state.", "The crystal's relaxation moved far from the starting structure.", "Its volume ends 6% smaller than in the measured structure from which it began. The calculation leaves out thermal and zero-point expansion."], "on_the_method": {"known_error": "We have no test on bands as narrow as its electrons' and holes', whose masses depend strongly on the functional, and whose real carriers often hop as small polarons."}}, "run_times": {"this_property": ["r²SCAN+rVV10 single point with band energies, 5 runs (58 atoms, 18 k-points): from 17 s (bands at 14 k-points) to 1.7 min (bands at 320 k-points) on 16 vCPUs (AMD EPYC), summing to 5.2 min.", "BoltzTraP2, band interpolation and Boltzmann transport (58 atoms, 9 bands, 301 irreducible k-points): 3 s on 4 vCPUs (AMD EPYC).", "Together these used 83 vCPU-minutes."]}}